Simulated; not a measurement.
{"formula": "BaCl2", "space_group": "P-62m", "property": "Bader charges", "method": {"name": "r²SCAN+rVV10, with Bader's analysis of the density", "program": "our DFT code", "known_error": "In our tests on over 100 crystals, our DFT code's and VASP's mean charges of an element differed by 0.01 e in the median, and by about 0.3 e at most, in perchlorates, where our DFT code's match a calculation with all the electrons."}, "notes": ["A Bader charge is not an oxidation state: in a salt it's usually smaller, and in an alloy it also counts how the atoms share the space.", "Our own script averages the atoms' charges, and gives any maximum of the density on a bond between two like atoms of a non-metal or metalloid to those atoms.", "The remaining notes are on the crystal's structure and ground state.", "The gap of a halide in r²SCAN+rVV10 is typically 25 to 35% too narrow, by our tests."], "values": {"mean_charges_e": {"Ba": 1.61, "Cl": -0.81}, "mean_basin_volumes_Å3": {"Ba": 25.7, "Cl": 30.3}}, "structure": {"cell": {"a": 8.052, "c": 4.613}, "sites": [["Ba", "1a", 0, 0, 0], ["Ba", "2d", "1/3", "2/3", 0.5], ["Cl", "3f", 0.4109, 0, 0], ["Cl", "3g", 0.7439, 0, 0.5]], "relaxed_in": "r²SCAN+rVV10", "starting_structure": "a calculated one from the Materials Project"}, "ground_state": {"method": "r²SCAN+rVV10", "program": "our DFT code", "energy_above_hull_meV_per_atom": 0, "magnetic_order": "none"}, "run_times": {"this_property": ["Our DFT code, r²SCAN+rVV10 single point with Bader charges (9 atoms, 200 k-points): 21 s on 4 vCPUs (AMD EPYC)."]}}